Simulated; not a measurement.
{"series": "Capture at the levels of Mo_Sn in rutile SnO₂", "what_changes": "the charge", "about": "These values are gathered from the members' own records, and the series may have further members that aren't given here. A pair of members is compared in the methods that have both. The methods disagree on it if two put it in opposite orders, each by more than any stated margin, and it's otherwise too close to tell if one is within that margin. Signs are counted likewise. A percentage is null where the mean size is within the margin. Agreement between methods doesn't show that they're right.", "quantities": [{"quantity": "the level above the valence band, in eV", "methods_and_checks": ["DFT, in supercells of 120 to 224 sites, with the screened hybrid HSE06, r²SCAN with 1/ε∞ of exact exchange (DD-r²SCAN), the middle-range hybrid HISS and plain r²SCAN. Each has its own band edges and its own curves, along the line between the two charges' minima. A small v is a vacancy. HSE06's levels passed their lab check, missing 55 measured ones, mostly in Si, Ge and GaN, by 0.13 eV on average (10% of the gap), while HISS's and r²SCAN's failed it. HSE06's differences within a host missed by 0.14 eV, nearly their own mean size, its only three in oxides were about 0.4 eV too shallow, and no gate oxide or silicon nitride was checked."], "members": [{"member": "(+2/+1)", "HSE06": 1.22, "DD-r²SCAN": 1.58, "HISS": 1.48, "r²SCAN": 0.6}, {"member": "(+1/0)", "note": "It's outside the gap in r²SCAN.", "HSE06": 2.67, "DD-r²SCAN": 3.01, "HISS": 2.96, "r²SCAN": 2.01}], "agreement": {"margin": 0.03, "all methods": {"on_each_member's_sign": {"disagree": 0}, "on_each_pair's_order": {"disagree": 0}}, "DD-r²SCAN against HSE06": {"on_each_member's_sign": {"disagree": 0}, "on_each_pair's_order": {"disagree": 0}, "mean_difference": 0.35, "mean_absolute_difference_as_percent_of_the_mean_size": 18.0, "mean_absolute_difference_in_changes_between_members_as_percent_of_their_mean_size": 1.4}, "HISS against HSE06": {"on_each_member's_sign": {"disagree": 0}, "on_each_pair's_order": {"disagree": 0}, "mean_difference": 0.275, "mean_absolute_difference_as_percent_of_the_mean_size": 14.1, "mean_absolute_difference_in_changes_between_members_as_percent_of_their_mean_size": 2.1}, "r²SCAN against HSE06": {"on_each_member's_sign": {"disagree": 0}, "on_each_pair's_order": {"disagree": 0}, "mean_difference": -0.64, "mean_absolute_difference_as_percent_of_the_mean_size": 32.9, "mean_absolute_difference_in_changes_between_members_as_percent_of_their_mean_size": 2.8}}}, {"quantity": "the mean of the two charges' relaxation energies, in eV", "methods_and_checks": ["DFT, in supercells of 120 to 224 sites, with the screened hybrid HSE06, r²SCAN with 1/ε∞ of exact exchange (DD-r²SCAN), the middle-range hybrid HISS and plain r²SCAN. Each has its own band edges and its own curves, along the line between the two charges' minima. A small v is a vacancy. These missed their lab check: 20 in HSE06, mostly in GaN, were too large by 0.17 eV on average (53% of their mean), as an offset and not a factor, though changes within a host were good to 28%."], "members": [{"member": "(+2/+1)", "HSE06": 0.87, "DD-r²SCAN": 0.93, "r²SCAN": 0.77}, {"member": "(+1/0)", "note": "r²SCAN's rests on an extended curve.", "HSE06": 0.83, "DD-r²SCAN": 0.9, "HISS": 0.95, "r²SCAN": 0.69}]}, {"quantity": "the classical barrier to capturing an electron, in eV, where the level is in the gap and the curves give one under 2.5", "methods_and_checks": ["DFT, in supercells of 120 to 224 sites, with the screened hybrid HSE06, r²SCAN with 1/ε∞ of exact exchange (DD-r²SCAN), the middle-range hybrid HISS and plain r²SCAN. Each has its own band edges and its own curves, along the line between the two charges' minima. A small v is a vacancy. These missed their lab check: half of 16 in HSE06 were 0.12 to 2.3 eV where the measured activation energy is under 0.09, so a high one doesn't show that the real capture is slow."], "members": [{"member": "(+2/+1)", "r²SCAN": 0.05}, {"member": "(+1/0)", "DD-r²SCAN": 0.0, "HISS": 0.01}]}, {"quantity": "the classical barrier to capturing a hole, in eV, where the level is in the gap and the curves give one under 2.5", "methods_and_checks": ["DFT, in supercells of 120 to 224 sites, with the screened hybrid HSE06, r²SCAN with 1/ε∞ of exact exchange (DD-r²SCAN), the middle-range hybrid HISS and plain r²SCAN. Each has its own band edges and its own curves, along the line between the two charges' minima. A small v is a vacancy. These missed their lab check: half of 16 in HSE06 were 0.12 to 2.3 eV where the measured activation energy is under 0.09, so a high one doesn't show that the real capture is slow."], "members": [{"member": "(+2/+1)", "HSE06": 0.04, "HISS": 0.08, "r²SCAN": 0.01}, {"member": "(+1/0)"}]}]}